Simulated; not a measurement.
{"film": "amorphous In–Ga–Zn oxide (In:Ga:Zn = 2:3:1)", "defect": "one added H", "series": "Added H atoms in amorphous In–Ga–Zn oxide (In:Ga:Zn = 2:3:1), from site to site", "method": "Plane-wave PAW DFT in our DFT code, at the one k-point (¼, ¼, ¼) and at the film's own fixed lattice. r²SCAN found the structures, with the middle of a smooth cutoff at 330 eV in the searches and then at 540 eV. HSE06, DD-PBE0 and HISS are single points at those structures, at 510 eV. DD-PBE0 has 1/ε∞ = 0.282 of exact exchange, by the film's calculated ε∞, and HISS is a double range-separated hybrid. An even number of electrons was relaxed without spin, and then tested for a lower magnetic state in r²SCAN, but in the hybrids only at saddles with a narrow gap. \"HSE06, relaxed\" is no single point, but has each structure converged again in HSE06. At each charge DFT relaxed starting structures about the site, and for a full shell that stayed there a learned potential proposed more. The lowest form at the site was taken, which needn't be the lowest in the cell. Where hops were searched, it then settled, step by step, into any lower minimum that it reaches with its electrons kept, either over less than 0.2 eV or, if that minimum is no hop away, by a way no higher than its lowest hop. Values are for the settled form unless they say otherwise. H was searched throughout one sphere, of radius 3.5 Å about an O, so its forms lie at different places. At +1 it's a hydroxyl. At −1 it was searched as H⁻ on metal, and separately as a hydroxyl beside two electrons that metals trap within 4.2 Å of the H, and a level takes the lower of those in each method unless it says otherwise. That second search mostly began by drawing two metals together as the O between them made way. It had no learned potential, hops or settling, so how fast its form arises is unknown, and charge 0 wasn't started from it. A hop moves an O or H by over 1.5 Å to another site, or changes what an H is bonded to. It keeps any trapped electrons at every minimum and saddle on its way, and in r²SCAN has a barrier back of at least 0.15 eV. Its barrier is r²SCAN's highest saddle over the start, with no zero-point energy or correction for images. Where it has several, those within 0.1 eV of that one were tested too, and some lower ones, as where its prefactor is large. Its rate adds the waiting time over any of them that lengthens the wait by a quarter or more in some method. An untested one may still be the slowest. A rate is along that one way, and counts no time in any minimum but the start. A hop's end may fall further. A single hop may be undone, so these aren't the activation energies of diffusion. Climbing-image nudged elastic bands (NEBs) ran towards the likeliest neighbouring minima. A saddle was sought at each hump, and any that converged was relaxed down both sides, until saddles, or NEBs with no hump, joined the two ends, or a few rounds had run. The lowest hops found are given, with each sort of end in turn. Rates are from harmonic transition-state theory with quantum modes and no thermal expansion, times Skodje and Truhlar's tunnelling factor for a parabolic barrier. A prefactor is one saddle's rate divided by exp(−barrier/kT), so it includes the zero-point energy, which the barrier leaves out. Every method's rate has r²SCAN's prefactor, in which any other mode within 15 cm⁻¹ of zero counts as 15. The modes are the whole cell's, at the lower cutoff. Structures and charges are r²SCAN's. In, Ga and Zn count as bonded to O within 2.65, 2.35 and 2.5 Å, and to H within 2.45, 2.2 and 2.25. A bond to O is broken or made if it passes that by 0.15 Å on both sides. Coordinates are in Å from the O, the vacant site, the H or the middle of two H.", "film's_making": "The film is modelled by 8 cubic, periodic and stoichiometric cells of 174 atoms, with no surface and no hydrogen of their own. A learned potential cooled each from a melt, at 10 K/ps from 1,900 to 700 K, at no pressure. r²SCAN relaxed the cells to zero pressure, though a cube keeps a shear stress of about 1 GPa, and aged them: it put a vacancy (neutral, and +2) or a proton at each O, or a hydride beside each metal atom, relaxed, undid that and relaxed again, and kept any form that was over 0.04 eV lower with no O–O or metal–metal bond. A wider search can still find lower ones. A sputtered or ALD film isn't made so, and its structure may differ.", "known_errors": "At 34 sites r²SCAN's search was repeated with twice the effort and another seed. Of their 50 lowest barriers, 37 stayed within 0.05 eV. The rest moved by a median of 24%, and three several-fold, mostly as the defect began in another form. At the full cutoff and with opposite finite differences, 12 hops' r²SCAN prefactors moved by 0.08 of a decade (root mean square; 20%), but the harmonic approximation itself wasn't tested. Converged again in cells eight times as large, in r²SCAN at the lower cutoff, 61 barriers moved by 0.10 eV (root mean square; 12% of their mean), and most where the defect rearranges the film widely. Nine more had saddles whose filled level lay over r²SCAN's conduction edge or within 0.3 eV of it, and at least four of those ionised. Even with their electrons kept at the defect, the nine fell by 25% on average (17% in HSE06 at those structures), and two by over 75%. At the same structures, 31 r²SCAN barriers differed in VASP by 0.05 eV (root mean square; 6%). Against the RPA at the same structures, 36 barriers of defects with H were on average 12% lower in r²SCAN, and 7 to 8% in HSE06 and DD-PBE0, while HISS's scattered by 12%. For 24 of bare vacancies, the root mean square difference was 5% in HSE06 and DD-PBE0, 10% in r²SCAN and 14% in HISS. ", "lab_check": "We found no measurement of single hops in a film, or of H⁻'s, so only H⁺'s long-range diffusion was tested. For H⁺ in crystalline In₂O₃, HSE06's diffusivity at 450 °C was 6 times the measured one, within our bar of 30 times, but its activation energy was 44% (0.21 eV) too high, which misses our bar of 25%. In amorphous InGaZnO₄, HSE06's diffusivity (a geometric mean of eight cells) was off from four measured ones by a factor of 12 (from the logarithms' root mean square), within the bar of 30, being about 12 times too low at 100 °C and 19 times too high at 400. Its activation energy was 54% (0.44 eV) over the slope through those four, which misses the bar of 25%, and the other methods' were 46 to 68% over. The search was widened after the first comparison, in which HSE06 had a factor of 14 and 61%. The four are from one study, by way of a later paper's figure, of films rich in H whose ratio we took to be 1:1:1, and don't lie on one line: deuterium's slope up to 200 °C is 0.89 eV, and H's from 300 °C is 1.29. In crystalline ZnO, where we set no bar as measured slopes disagree, HSE06's diffusivity at 300 °C was about 85 times two measured ones, which traps may lower. Models of films' anneals and transistors' drift that were built on like calculations have missed their tests against measurements.", "cell": {"atoms": "In24 Ga36 Zn12 O102", "side_Å": 13.04, "film's_density_g/cm³": 5.81}, "site": "cell 4, site 168, an O that was chosen at random, apart from its cell's others", "charges": [{"charge": "+1", "start": {"hydrogen_is": "a hydroxyl", "hydrogen": [{"nearest_O_Å": 0.984, "next_O_Å": 1.94, "between_those_O_Å": 2.9, "nearest_O's_metals": "In at 2.23 Å (6 O), In at 2.26 Å (5 O), In at 2.40 Å (6 O)", "Bader_charge_e": 0.6}]}, "search": "15 relaxations at neighbouring places, 34 NEBs and 43 saddles", "hops": [{"hop": "the proton moves to another O", "saddles_on_the_way": 4, "at_the_highest": "a rearrangement on the way", "H_moves_Å": [2.0], "film's_change": {"furthest_move": "Zn by 1.60 Å", "move_over_0.5_Å": "1 Zn, 4 O, 1 Ga and 1 In", "bonds_broken": "3 In–O and 2 Zn–O", "bonds_made": "1 In–O, 2 Ga–O and 1 Zn–O"}, "saddle": {"its_unstable_mode_moves_most": "Zn", "hydrogen": [{"nearest_O_Å": 0.98, "next_O_Å": 1.95, "between_those_O_Å": 2.76, "nearest_O's_metals": "Ga at 1.89 Å (4 O), In at 2.14 Å (5 O)", "Bader_charge_e": 0.61}], "atoms_within_3.5_Å_of_the_moving_H_xyz": "H 0.00 0.00 0.00; O 0.08 -0.35 0.91; O -1.40 0.51 -1.26; Ga -0.08 1.22 1.95; Zn -2.03 -1.05 -0.45; O -0.01 2.59 0.74; In 0.83 -2.35 1.08; O 2.35 1.40 -0.32; O 0.58 -0.71 -2.71; O -0.56 -2.74 -0.73; In 2.21 0.27 -2.01; In -1.44 2.58 -0.85; O -2.64 -1.42 1.29; O -1.86 1.45 2.37; O 2.74 -1.45 1.51", "imaginary_wavenumber_cm⁻¹": 77}, "end": {"hydrogen_is": "a hydroxyl", "hydrogen": [{"nearest_O_Å": 0.99, "next_O_Å": 1.77, "between_those_O_Å": 2.74, "nearest_O's_metals": "Ga at 1.87 Å (4 O), In at 2.12 Å (5 O)", "Bader_charge_e": 0.63}]}, "end_over_the_start_eV": {"r²SCAN": 0.5, "HSE06": 0.57, "DD-PBE0": 0.62, "HISS": 0.83}, "barrier's_range_across_methods": {"eV": 0.25, "percent_of_their_mean": 29}, "zero-point_change_eV": -0.07, "rates": {"100 °C": {"prefactor_THz": 300.0, "log10_of_the_rate_per_second": {"r²SCAN": 3.8, "HSE06": 3.1, "DD-PBE0": 2.6, "HISS": 0.4, "HSE06, relaxed": 3.2}, "range_in_decades": 3.4, "H's_rate_over_D's": 1.1}, "250 °C": {"prefactor_THz": 220.0, "log10_of_the_rate_per_second": {"r²SCAN": 6.7, "HSE06": 6.2, "DD-PBE0": 5.9, "HISS": 4.3, "HSE06, relaxed": 6.3}, "range_in_decades": 2.4, "H's_rate_over_D's": 1.0}, "400 °C": {"prefactor_THz": 200.0, "log10_of_the_rate_per_second": {"r²SCAN": 8.4, "HSE06": 8.0, "DD-PBE0": 7.7, "HISS": 6.5, "HSE06, relaxed": 8.0}, "range_in_decades": 1.9, "H's_rate_over_D's": 1.0}}, "notes": ["At the end, relaxing in HSE06 led to another structure, with a move of 0.6 Å, so that has no value."]}, {"hop": "the proton moves to another O", "saddles_on_the_way": 4, "H_moves_Å": [2.67], "film's_change": {"furthest_move": "Zn by 0.89 Å", "move_over_0.5_Å": "1 Zn, 4 O, 1 In and 1 Ga", "bonds_broken": "3 In–O and 1 Zn–O", "bonds_made": "2 In–O, 2 Ga–O and 1 Zn–O"}, "saddle": {"its_unstable_mode_moves_most": "H", "hydrogen": [{"nearest_O_Å": 1.179, "next_O_Å": 1.28, "between_those_O_Å": 2.4, "nearest_O's_metals": "Ga at 1.87 Å (4 O), Zn at 2.15 Å (4 O), In at 2.19 Å (5 O)", "Bader_charge_e": 0.61}], "atoms_within_3.5_Å_of_the_moving_H_xyz": "H 0.00 0.00 0.00; O -1.15 0.14 -0.24; O 1.08 -0.68 0.15; In -0.70 -2.01 -0.31; Ga -1.54 1.78 0.56; In 2.50 0.93 -0.72; O 0.94 2.05 -1.70; Ga 1.81 -1.26 1.80; O -0.53 2.19 2.00; Zn -2.76 -0.30 -1.59; O 0.88 -0.38 3.10; O 2.42 1.76 1.41; O 2.18 -0.20 -2.55; O -1.72 -2.58 1.38", "imaginary_wavenumber_cm⁻¹": 880}, "end": {"hydrogen_is": "a hydroxyl", "hydrogen": [{"nearest_O_Å": 0.973, "next_O_Å": 2.27, "between_those_O_Å": 2.75, "nearest_O's_metals": "Ga at 1.96 Å (4 O), In at 2.32 Å (5 O), In at 2.44 Å (6 O)", "Bader_charge_e": 0.58}]}, "end_over_the_start_eV": {"r²SCAN": 0.39, "HSE06": 0.36, "DD-PBE0": 0.36, "HISS": 0.4, "HSE06, relaxed": 0.36}, "barrier's_range_across_methods": {"eV": 0.12, "percent_of_their_mean": 13}, "zero-point_change_eV": -0.15, "rates": {"100 °C": {"prefactor_THz": 2300.0, "log10_of_the_rate_per_second": {"r²SCAN": 3.1, "HSE06": 3.6, "DD-PBE0": 3.3, "HISS": 2.0, "HSE06, relaxed": 3.6}, "range_in_decades": 1.6, "H's_rate_over_D's": 4.7}, "250 °C": {"prefactor_THz": 580.0, "log10_of_the_rate_per_second": {"r²SCAN": 6.0, "HSE06": 6.4, "DD-PBE0": 6.2, "HISS": 5.2, "HSE06, relaxed": 6.4}, "range_in_decades": 1.2, "H's_rate_over_D's": 2.9}, "400 °C": {"prefactor_THz": 300.0, "log10_of_the_rate_per_second": {"r²SCAN": 7.7, "HSE06": 7.9, "DD-PBE0": 7.8, "HISS": 7.1, "HSE06, relaxed": 8.0}, "range_in_decades": 0.9, "H's_rate_over_D's": 2.3}}}, {"hop": "the proton moves to another O", "saddles_on_the_way": 5, "at_the_highest": "H turns on its O", "H_moves_Å": [4.81], "film's_change": {"furthest_move": "Zn by 0.89 Å", "move_over_0.5_Å": "1 Zn, 5 O, 1 In and 1 Ga", "bonds_broken": "3 In–O and 1 Zn–O", "bonds_made": "2 In–O, 2 Ga–O and 1 Zn–O"}, "saddle": {"its_unstable_mode_moves_most": "H", "hydrogen": [{"nearest_O_Å": 0.962, "next_O_Å": 2.17, "between_those_O_Å": 2.86, "nearest_O's_metals": "Ga at 1.86 Å (4 O), Ga at 2.13 Å (6 O)", "Bader_charge_e": 0.52}], "imaginary_wavenumber_cm⁻¹": 503}, "end": {"hydrogen_is": "a hydroxyl", "hydrogen": [{"nearest_O_Å": 0.963, "next_O_Å": 2.49, "between_those_O_Å": 2.88, "nearest_O's_metals": "Ga at 1.88 Å (4 O), Ga at 2.30 Å (6 O), In at 2.30 Å (6 O)", "Bader_charge_e": 0.57}]}, "end_over_the_start_eV": {"r²SCAN": 0.27, "HSE06": 0.25, "DD-PBE0": 0.25, "HISS": 0.29, "HSE06, relaxed": 0.25}, "barrier's_range_across_methods": {"eV": 0.17, "percent_of_their_mean": 17}, "zero-point_change_eV": -0.06, "rates": {"100 °C": {"prefactor_THz": 200.0, "log10_of_the_rate_per_second": {"r²SCAN": 1.0, "HSE06": 0.7, "DD-PBE0": 0.4, "HISS": -1.3, "HSE06, relaxed": 0.9}, "range_in_decades": 2.3, "H's_rate_over_D's": 1.4}, "250 °C": {"prefactor_THz": 160.0, "log10_of_the_rate_per_second": {"r²SCAN": 4.7, "HSE06": 4.5, "DD-PBE0": 4.3, "HISS": 3.0, "HSE06, relaxed": 4.7}, "range_in_decades": 1.7, "H's_rate_over_D's": 1.3}, "400 °C": {"prefactor_THz": 150.0, "log10_of_the_rate_per_second": {"r²SCAN": 6.8, "HSE06": 6.6, "DD-PBE0": 6.4, "HISS": 5.5, "HSE06, relaxed": 6.8}, "range_in_decades": 1.3, "H's_rate_over_D's": 1.3}}}]}, {"charge": "−1", "start": {"hydrogen_is": "H on metal", "hydrogen": [{"nearest_O_Å": 2.55, "its_metals": "In at 1.96 Å (5 O), In at 2.02 Å (4 O)", "Bader_charge_e": -0.49}]}, "search": "22 relaxations at neighbouring places, 15 NEBs and 16 saddles", "ionising": "It can give electrons to the conduction band, as it becomes a hydroxyl. In r²SCAN the lowest such way found has its top 1.22 eV over the start. That is only an upper bound, and has no rate, since the band lies well over its true edge at this k-point.", "hops": [{"hop": "H moves among the metals", "saddles_on_the_way": 1, "H_moves_Å": [3.83], "film's_change": {"furthest_move": "O by 0.58 Å", "move_over_0.5_Å": "1 O"}, "saddle": {"its_unstable_mode_moves_most": "H", "hydrogen": [{"nearest_O_Å": 2.295, "its_metals": "Ga at 1.62 Å (4 O), Zn at 2.21 Å (4 O)", "Bader_charge_e": -0.44}], "imaginary_wavenumber_cm⁻¹": 239}, "end": {"hydrogen_is": "H on metal", "hydrogen": [{"nearest_O_Å": 2.402, "its_metals": "Ga at 1.76 Å (4 O), Ga at 1.85 Å (4 O)", "Bader_charge_e": -0.51}]}, "end_over_the_start_eV": {"r²SCAN": 0.49, "HSE06": 0.47, "DD-PBE0": 0.49, "HISS": 0.54, "HSE06, relaxed": 0.48}, "barrier's_range_across_methods": {"eV": 0.07, "percent_of_their_mean": 7}, "zero-point_change_eV": 0.03, "rates": {"100 °C": {"prefactor_THz": 0.98, "log10_of_the_rate_per_second": {"r²SCAN": -2.0, "HSE06": -1.4, "DD-PBE0": -1.3, "HISS": -1.1, "HSE06, relaxed": -1.5}, "range_in_decades": 0.9, "H's_rate_over_D's": 1.1}, "250 °C": {"prefactor_THz": 1.3, "log10_of_the_rate_per_second": {"r²SCAN": 2.1, "HSE06": 2.6, "DD-PBE0": 2.6, "HISS": 2.8, "HSE06, relaxed": 2.5}, "range_in_decades": 0.6, "H's_rate_over_D's": 1.1}, "400 °C": {"prefactor_THz": 1.5, "log10_of_the_rate_per_second": {"r²SCAN": 4.4, "HSE06": 4.8, "DD-PBE0": 4.8, "HISS": 4.9, "HSE06, relaxed": 4.7}, "range_in_decades": 0.5, "H's_rate_over_D's": 1.2}}}, {"hop": "H moves among the metals", "saddles_on_the_way": 1, "H_moves_Å": [3.73], "film's_change": {"furthest_move": "O by 0.73 Å", "move_over_0.5_Å": "3 O"}, "saddle": {"its_unstable_mode_moves_most": "H", "hydrogen": [{"nearest_O_Å": 2.305, "its_metals": "In at 1.74 Å (4 O)", "Bader_charge_e": -0.39}], "imaginary_wavenumber_cm⁻¹": 250}, "end": {"hydrogen_is": "H on metal", "hydrogen": [{"nearest_O_Å": 2.41, "its_metals": "In at 1.93 Å (4 O), In at 1.98 Å (6 O)", "Bader_charge_e": -0.47}]}, "end_over_the_start_eV": {"r²SCAN": 0.65, "HSE06": 0.63, "DD-PBE0": 0.63, "HISS": 0.61, "HSE06, relaxed": 0.63}, "barrier's_range_across_methods": {"eV": 0.09, "percent_of_their_mean": 8}, "zero-point_change_eV": -0.01, "rates": {"100 °C": {"prefactor_THz": 3.5, "log10_of_the_rate_per_second": {"r²SCAN": -2.7, "HSE06": -2.4, "DD-PBE0": -2.6, "HISS": -3.6, "HSE06, relaxed": -2.5}, "range_in_decades": 1.2, "H's_rate_over_D's": 1.1}, "250 °C": {"prefactor_THz": 3.7, "log10_of_the_rate_per_second": {"r²SCAN": 1.7, "HSE06": 1.9, "DD-PBE0": 1.7, "HISS": 1.1, "HSE06, relaxed": 1.8}, "range_in_decades": 0.8, "H's_rate_over_D's": 1.1}, "400 °C": {"prefactor_THz": 3.8, "log10_of_the_rate_per_second": {"r²SCAN": 4.1, "HSE06": 4.3, "DD-PBE0": 4.2, "HISS": 3.7, "HSE06, relaxed": 4.2}, "range_in_decades": 0.6, "H's_rate_over_D's": 1.1}}}]}], "note_on_the_runs": "A run of rough relaxations has up to four, with the time of all and the steps of the longest.", "run_times": ["rough r²SCAN relaxations of a search, in our DFT code, 10 runs (175 atoms): 101 to 482 s each on 8 vCPUs (AMD EPYC).", "rough r²SCAN bands, with their saddles and descents, in our DFT code, 45 runs (175 atoms): 134 to 1,730 s each on 8 vCPUs (AMD EPYC, Intel Xeon).", "rough r²SCAN bands, with their saddles and descents, in our DFT code, 4 runs (175 atoms): 1,606 to 5,522 s each on 4 vCPUs (Intel Xeon).", "r²SCAN saddle search and single point, in our DFT code, 6 runs (175 atoms): 210 to 464 s each on 8 vCPUs (AMD EPYC, Intel Xeon).", "single points in HSE06, DD-PBE0, HISS, with the search for lower states, in our DFT code, 10 runs (175 atoms): 44 to 57 s each on one H100.", "HSE06 saddle search and single point, in our DFT code, 5 runs (175 atoms): 30 to 40 s each on one H100.", "r²SCAN relaxation and single point, in our DFT code, 5 runs (175 atoms): 175 to 1,270 s each on 8 vCPUs (AMD EPYC, Intel Xeon).", "HSE06 relaxation and single point, in our DFT code, 5 runs (175 atoms): 24 to 30 s each on one H100.", "the whole cell's rough r²SCAN force constants, by finite differences, in our DFT code, 8 runs (175 atoms): 198 to 236 s each on one H100.", "single points in r²SCAN, HSE06, DD-PBE0, HISS, with the search for lower states, in our DFT code, 2 runs (175 atoms): 50 to 52 s each on one H100."]}